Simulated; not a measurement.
{"formula": "Li4Y3PuSe8", "space_group": "R-3m", "property": "effective masses", "method": {"name": "r²SCAN without spin–orbit coupling or phonons, as the bare bands' conductivity masses, averaged over each edge's carriers at 300 K", "program": "The DFT code and BoltzTraP2 26.3.1"}, "notes": ["A carrier's mass is the harmonic mean over directions.", "The distance to the next band is the least at one k-point, among the states within 0.1 eV of the edge.", "The masses are averaged over magnetic domains.", "The moments are held in their order, which a real crystal may have lost at 300 K. Another order, even of nearly the same energy, can halve or double a heavy mass.", "Values are capped at 50 mₑ. A heavier mass is only rough, and the interpolation's noise can make it far too light.", "The calculated cell is nearly 8 copies of a smaller one. That folds the bands, so the next band can be the same one, brought from another wavevector.", "In reality an actinide's 5f bands are much changed by spin–orbit coupling and by correlation, which are left out, so the figures for any edge that is made of them are only a rough guide.", "The remaining notes are on the crystal's structure and ground state.", "A partly filled 5f shell has several states in r²SCAN, and a calculation can end in one that is up to 0.1 eV per atom above the lowest, with another gap and another ranking of the magnetic orders.", "r²SCAN puts the filled 5f levels of plutonium too high and the empty ones too low, so the real gap may be much wider than r²SCAN's.", "With spin–orbit coupling a gap in r²SCAN is usually too narrow, so it needn't be nearer the real one than the gap without.", "r²SCAN can choose the wrong magnetic order, or give one to a crystal that really has none."], "caution": "Some of these results are doubtful; see the notes after them.", "values": {"electron_mass_mₑ": 9.6, "electron_masses_by_direction_mₑ": {"in the ab plane": 6.5, "along c": "over 50"}, "electron_density_of_states_mass_mₑ": 8.4, "effective_density_of_conduction_states_at_300_K_per_cm3": 6.1e+20, "distance_to_the_next_conduction_band_of_its_spin_eV": 0.05, "hole_mass_mₑ": 7.7, "hole_masses_by_direction_mₑ": {"in the ab plane": 5.1, "along c": "over 50"}, "hole_density_of_states_mass_mₑ": 4.9, "effective_density_of_valence_states_at_300_K_per_cm3": 2.8e+20, "distance_to_the_next_valence_band_of_its_spin_eV": 0.0}, "structure": {"cell": {"a": 8.185, "c": 19.455}, "sites": [["Li", "3a", 0, 0, 0], ["Li", "9e", 0.5, 0, 0], ["Y", "9d", 0.5, 0, 0.5], ["Pu", "3b", 0, 0, 0.5], ["Se", "6c", 0, 0, 0.2505], ["Se", "18h", 0.1641, 0.8359, 0.0824]], "relaxed_in": "r²SCAN", "starting_structure": "a calculated one from the Alexandria database"}, "ground_state": {"method": "r²SCAN", "program": "dft", "energy_above_hull_meV_per_atom": 1, "magnetic_order": "antiferromagnetic", "kind_of_order_is_decided_in_this_method": false}, "notes_on_the_results": {"notes": ["Electrons: 6.52 mₑ in the ab plane and 180 along c, with a harmonic mean of 9.61. Their density-of-states mass, with all bands and valleys, is 8.38 mₑ. At the edge's own wavevector, the next band of its spin lies 0.14 eV higher. Among the states within 0.1 eV of the edge, that vertical distance falls to about 0.05 eV.", "Holes: 5.14 mₑ in the ab plane and 490 along c, with a harmonic mean of 7.68. Their density-of-states mass, with all bands and valleys, is 4.94 mₑ. At the edge's own wavevector, the next band of its spin lies 0.06 eV lower. Among the states within 0.1 eV of the edge, that vertical distance falls to zero.", "The gap of these bands, 0.94 eV, is well under HSE06's, 2.12, so their edges may be other states than the real ones, or have other shapes.", "The remaining notes are on the crystal's structure and ground state.", "The ground state's moments on plutonium are the spins alone, without the orbital moments that spin–orbit coupling brings. The real moments on plutonium, and their order, may be quite different, or they may vanish.", "The magnetic order is undecided, since the lowest states are too close to rank with confidence. The spins lie 8.0 Å or more apart and hardly couple, so they would be paramagnetic at all but the lowest temperatures.", "A distortion to a lower symmetry strains the crystal by up to 0.2%, which is averaged out in the structure that is given.", "The ground state's band edges weren't searched for again with spin–orbit coupling, so its gap with that may be too wide."], "on_the_method": {"known_error": "We have no test on magnets or on bands as narrow as its electrons' and holes', whose masses depend strongly on the functional, and whose real carriers often hop as small polarons."}}, "run_times": {"this_property": ["r²SCAN single point with band energies, 5 runs (32 atoms, 64 k-points, spin-polarised): from 3.0 min (bands at 24 k-points) to 16 min (bands at 320 k-points) on 16 vCPUs (Intel Xeon), summing to 46 min.", "BoltzTraP2, band interpolation and Boltzmann transport (32 atoms, 18 bands, 236 irreducible k-points): 5 s on 4 vCPUs (AMD EPYC).", "Together these used 12 vCPU-hours."]}}